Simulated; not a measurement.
{"series": "Sb on Sn's site in different crystals", "what_changes": "the host, in order of its band gap", "about": "These values are gathered from the members' own records, and the series may have further members that aren't given here. A pair of members is compared in the methods that have both. The methods disagree on it if two put it in opposite orders, each by more than any stated margin, and it's otherwise too close to tell if one is within that margin. Signs are counted likewise. A percentage is null where the mean size is within the margin. Agreement between methods doesn't show that they're right.", "quantities": [{"quantity": "the donor level, at which it stops being positive, in eV below the conduction-band bottom", "methods_and_checks": ["Each member is one guest atom in a supercell at one k-point, corrected for the cell's size, and usually by a larger cell in r²SCAN, which in narrow gaps has four. With VASP its structures were searched for in PBEsol and relaxed in r²SCAN, with rVV10 where that is named. The hybrids HSE06 and DD-RSH-CAM, in our DFT code, start mainly from those and from each other's, and r²SCAN's levels are set against HSE06's band edges, so the three aren't independent. Spin–orbit coupling is left out. Where an element has several sites, members may be on different ones. A value that isn't settled is left out, and the members' own records have further doubts. On 104 measured levels r²SCAN was 14% of the gap off on average, which passed our mark. It missed on 3d metals on a site and in Ge. On 105 measured levels HSE06 was 13% of the gap off on average, which passed our mark. It missed on 3d metals on a site, on interstitials and in Ge. On 98 measured levels DD-RSH-CAM was 16% of the gap off on average, which passed our mark. It missed on 3d metals on a site, on interstitials, in Ge, on single acceptors, on interstitial hydrogen and on 3d metals. The tests of the method as it's run here weren't blind: the calculation, and our rules for which values count, were refined after results on those cases had been seen, though nothing was fitted to them. In earlier blind tests against measurement, all three passed our mark on hydrogen and missed it on single donors, and r²SCAN passed it on 3d metals and missed it on single acceptors. A level in the gap is never negative, so the tally of signs says nothing here."], "members": [{"member": "SnO (P4/nmm)", "note": "A hydrogen-like model gives it in each method.", "r²SCAN+rVV10": 0.01, "HSE06": 0.01, "DD-RSH-CAM": 0.01}, {"member": "SnO2 (P4_2/mnm)", "note": "A hydrogen-like model gives it in each method.", "r²SCAN": 0.02, "HSE06": 0.03, "DD-RSH-CAM": 0.03}, {"member": "Zn2SnO4 (P4_122)", "note": "A hydrogen-like model gives it in each method.", "r²SCAN": 0.03, "HSE06": 0.03, "DD-RSH-CAM": 0.03}], "agreement": {"margin": 0.05, "all methods": {"on_each_member's_sign": {"agree": 0, "disagree": 0, "too_close_to_tell": 3}, "on_each_pair's_order": {"agree": 0, "disagree": 0, "too_close_to_tell": 3}}, "DD-RSH-CAM against HSE06": {"on_each_member's_sign": {"agree": 0, "disagree": 0, "too_close_to_tell": 3}, "on_each_pair's_order": {"agree": 0, "disagree": 0, "too_close_to_tell": 3}, "mean_difference": 0.0, "mean_absolute_difference_as_percent_of_the_mean_size": null, "mean_absolute_difference_in_changes_between_members_as_percent_of_their_mean_size": null}, "r²SCAN against HSE06": {"on_each_member's_sign": {"agree": 0, "disagree": 0, "too_close_to_tell": 2}, "on_each_pair's_order": {"agree": 0, "disagree": 0, "too_close_to_tell": 1}, "mean_difference": -0.005, "mean_absolute_difference_as_percent_of_the_mean_size": null, "mean_absolute_difference_in_changes_between_members_as_percent_of_their_mean_size": null}}}, {"quantity": "formation energy from the elements at 0 K, with the Fermi level in mid-gap, in eV", "methods_and_checks": ["The guest comes from its element at 0 K, and any atom that it replaces returns to its own, so no compound limits their chemical potentials. The Fermi level is in the middle of HSE06's gap, and each method has its own lowest charge there. The elements have r²SCAN's structures and magnetic orders in each method, but for weak moments and moves worth under 0.05 eV, and any change that r²SCAN found in a larger supercell is added in each. Unless it's noted otherwise, the r²SCAN and rev-vdW-DF2 values are VASP's, shifted by our DFT code's difference from it on single points in r²SCAN. The HSE06 value comes from the same code and supercells as its levels, with no dispersion forces. The rev-vdW-DF2 value comes from single points in VASP on r²SCAN's structures and spins, at each charge within 0.5 eV of the lowest in r²SCAN. HSE06's and rev-vdW-DF2's formation energies haven't been checked against measurements."], "members": [{"member": "SnO (P4/nmm)", "r²SCAN+rVV10": 0.92, "HSE06": 0.83, "rev-vdW-DF2": 0.98}, {"member": "SnO2 (P4_2/mnm)", "r²SCAN": -0.24, "HSE06": -0.26, "rev-vdW-DF2": -0.2}, {"member": "Zn2SnO4 (P4_122)", "r²SCAN": -0.13, "HSE06": -0.23, "rev-vdW-DF2": -0.02}], "agreement": {"margin": 0.1, "all methods": {"on_each_member's_sign": {"agree": 2, "disagree": 0, "too_close_to_tell": 1}, "on_each_pair's_order": {"agree": 2, "disagree": 0, "too_close_to_tell": 1}}, "rev-vdW-DF2 against HSE06": {"on_each_member's_sign": {"agree": 2, "disagree": 0, "too_close_to_tell": 1}, "on_each_pair's_order": {"agree": 2, "disagree": 0, "too_close_to_tell": 1}, "mean_difference": 0.14, "mean_absolute_difference_as_percent_of_the_mean_size": 31.8, "mean_absolute_difference_in_changes_between_members_as_percent_of_their_mean_size": 13.8}, "r²SCAN against HSE06": {"on_each_member's_sign": {"agree": 2, "disagree": 0}, "on_each_pair's_order": {"agree": 0, "disagree": 0, "too_close_to_tell": 1}, "mean_difference": 0.06, "mean_absolute_difference_as_percent_of_the_mean_size": 24.5, "mean_absolute_difference_in_changes_between_members_as_percent_of_their_mean_size": null}}}]}